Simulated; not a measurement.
{"material": "amorphous SiO₂/largely crystalline HfO₂ with an oxide layer of 50% Nb and 50% Zr, at 10.9×10¹⁴ cations/cm²", "family": "thinner and thicker dipole layers between amorphous silica and largely crystalline hafnia", "design": {"dopant": "Zr", "codopant": "Nb", "share": 50, "cations": 12}, "added_cations_1e14_per_cm2": {"Nb": 5.44, "Zr": 5.44}, "method": "Learned potentials made this structure. NEP89 quenched the two films, and PET-MAD relaxed them, and then, with every mass set to 25 u, melted the middle of the stack at 5000 K, held it at 3200 K for 4.5 ps, cooled it to 1400 K in 9 ps and then to 100 K, and relaxed it. r²SCAN at 500 eV (PAW, Γ point, dipole correction) then relaxed it for up to 12 steps, towards 0.12 eV/Å. Atoms tagged 0 stayed where the potentials put them, and those tagged 2 moved as one body. The undoped stacks' and crystalline oxides' values were calculated beforehand in the DFT code, with the same PAW files. A threshold shift is the vacuum step of a blank, which is the same stack with a layer of HfO₂, less this stack's. The blank's layer has as many cations as this one. What HSE06 adds to the blank is taken from a blank with eight. No cell was tested for whether bonds still join the silica to the hafnia.", "check_against_measurements": "At this dose the method failed its check. With La, Al and Y, mean shifts from the blank were 0.37 V off, where predicting no shift gives 0.29, though the three came out in the measured order. From the stack with no layer, which wasn't the check's zero, they were 0.20 V off. The measured values were interpolated or scaled from other doses, and the other elements and quantities are unchecked at this one. No measured shift was compared for Nb. No measured shift was compared for Zr.", "limits": "There is no silicon channel, gate metal or fixed charge, and the layer was put at the interface by hand. The potentials have no explicit long-range electrostatics. PET-MAD's energies favour large dipoles more than r²SCAN's do, so it probably exaggerates differences between layers. The slab's free faces can set its gap. The melt's height is fixed by an assumed volume for each oxide, which the added thickness mostly repeats.", "note": "This is one small glass. Its step scatters from glass to glass by 0.6 to 1.2 V, depending on the layer, so only the mean of many is a prediction. A state's shares are as the DFT code divides it among the atoms, and another division would give other shares.", "zero_of_the_shifts": "The blank only adds HfO₂ to HfO₂, which should shift nothing, yet its vacuum step lies 0.41 ± 0.05 V from that of the stack with no layer, for an unknown cause. So the zero of these shifts is unsure by about that much, and those from the blank were mostly more negative than the measured ones. This layer's mean shift is negative from the blank and positive from the stack with no layer, so the calculation doesn't show which way it moves a threshold.", "threshold_shift_of_all_cells_V": {"mean": -0.252, "standard_error": 0.07, "cells": 127, "mean_from_the_stack_with_no_layer": 0.148}, "r2SCAN": {"vacuum_step_hafnia_less_silica_eV": -0.876, "slab_gap_eV": 2.841, "highest_filled_state_shares": {"O": 0.95, "Si": 0.0, "Hf": 0.05, "Zr": 0.0, "Nb": 0.0}, "lowest_empty_state_shares": {"O": 0.33, "Si": 0.02, "Hf": 0.02, "Zr": 0.01, "Nb": 0.62}, "threshold_shift_V": -0.409, "largest_force_left_eV_per_angstrom": 0.078, "dopants": {"Nb": {"effective_coordination_number": 4.76, "oxygen_bond_angstrom": 1.92, "share_of_its_oxygens_on_Si": 0.45, "share_of_its_oxygens_on_Hf": 0.41}, "Zr": {"effective_coordination_number": 5.15, "oxygen_bond_angstrom": 2.076, "share_of_its_oxygens_on_Si": 0.41, "share_of_its_oxygens_on_Hf": 0.38}}, "Si_O_Si_bridges": 37, "oxygens_on_one_Si": 22, "O_O_bonds": 0}, "structure_from_the_learned_potentials": {"cell_angstrom": [10.5, 10.5, 31.0], "elements": "O O Si Si Si Si O Si O O O Si O O O O O O O O Si Si Si Si O O O O O O O Si O O O O O O Si O Si O O O Si Si Si Si O O Si Si Si O O O Si O O O O O O Si Si Si O O O O O O Hf O O O Hf O Hf O O Hf Hf O Hf O O O O Hf O Hf Hf O O O O O O O O O O O O O O O O Hf O O Hf Hf O Hf O O O O Hf Hf Hf O Hf Hf Hf Hf O O O O O O Hf O O O O Hf Hf O O Hf O O O O Zr O O Zr O O O O O Nb Nb Nb O O O O O Zr O Zr Nb O O O O O Nb Nb O O O Zr Zr O O", "tags": "010000111110011101010010010000100010011011011011111011111011000100110000112111222221222122211122112221212111111212222112121212211211222112112121111111111111111111111111111111111111111", "positions_angstrom": [[1.488, 1.186, 6.976], [3.589, 1.402, 10.009], [5.208, 3.607, 6.32], [2.001, 6.512, 8.541], [0.108, 1.765, 7.671], [2.524, 10.424, 6.75], [8.048, 3.397, 11.937], [7.909, 1.786, 12.386], [3.416, 2.815, 12.212], [7.364, 7.192, 13.849], [9.902, 10.254, 9.924], [10.142, 4.735, 7.97], [2.964, 9.984, 8.269], [7.707, 8.978, 10.97], [3.283, 0.092, 12.407], [9.023, 0.658, 16.084], [0.076, 7.246, 5.177], [3.838, 9.165, 16.099], [6.92, 10.474, 6.189], [2.015, 9.65, 18.226], [5.449, 0.636, 6.523], [6.545, 5.991, 6.462], [10.408, 4.022, 14.751], [3.738, 6.014, 6.185], [5.057, 3.62, 7.937], [6.74, 3.882, 9.862], [7.717, 6.801, 5.706], [5.443, 2.107, 5.843], [2.614, 6.814, 5.352], [1.752, 9.341, 5.818], [4.6, 5.417, 10.009], [5.653, 4.68, 9.0], [9.348, 0.839, 7.161], [1.266, 7.563, 7.545], [1.986, 7.164, 10.011], [9.539, 5.99, 7.15], [3.376, 6.123, 7.77], [5.274, 7.448, 11.768], [8.116, 4.391, 10.531], [9.103, 8.836, 6.292], [1.995, 9.646, 12.835], [0.124, 1.988, 9.274], [10.342, 3.314, 7.19], [9.348, 1.326, 11.801], [6.326, 8.035, 14.81], [9.23, 7.217, 6.106], [2.934, 1.456, 11.482], [7.756, 1.59, 15.623], [5.534, 4.843, 12.322], [9.212, 4.433, 9.336], [10.426, 1.099, 10.619], [4.172, 0.146, 9.148], [4.673, 6.01, 11.52], [8.066, 5.752, 11.389], [9.856, 7.818, 9.974], [0.572, 6.843, 12.232], [0.718, 7.751, 10.864], [7.96, 9.428, 8.386], [1.332, 1.365, 11.361], [1.245, 9.16, 11.486], [6.523, 4.466, 5.894], [3.907, 4.44, 5.757], [3.986, 0.092, 6.003], [8.783, 9.095, 9.792], [1.427, 7.761, 5.928], [8.323, 10.082, 6.959], [5.197, 6.913, 15.189], [3.222, 5.881, 12.319], [5.176, 6.732, 5.995], [1.083, 5.178, 8.581], [6.45, 5.825, 8.113], [5.37, 0.556, 8.142], [7.839, 7.17, 21.684], [5.809, 0.466, 22.243], [7.559, 4.253, 24.001], [1.26, 7.302, 18.019], [2.322, 1.088, 18.285], [6.854, 5.676, 17.006], [7.56, 8.034, 25.38], [0.565, 6.787, 23.799], [4.06, 4.259, 24.011], [5.81, 5.37, 24.284], [4.058, 8.037, 25.386], [3.911, 3.456, 21.219], [5.81, 0.126, 24.293], [0.56, 4.258, 24.01], [9.309, 1.488, 25.773], [5.604, 1.734, 20.155], [2.309, 1.493, 25.78], [4.059, 2.789, 25.404], [5.81, 1.49, 25.77], [7.58, 7.593, 17.88], [9.05, 4.495, 20.425], [0.196, 4.358, 16.331], [2.31, 9.185, 25.817], [2.31, 3.938, 25.823], [3.512, 4.578, 14.786], [5.882, 8.169, 18.707], [9.306, 3.933, 25.822], [0.562, 9.512, 24.0], [4.052, 1.54, 23.817], [6.277, 8.315, 21.436], [2.308, 6.743, 25.764], [2.268, 1.829, 20.184], [7.558, 1.535, 23.815], [9.332, 5.619, 22.16], [3.971, 10.033, 20.324], [7.867, 1.249, 19.201], [9.05, 3.989, 18.485], [4.744, 8.239, 20.26], [9.665, 8.015, 21.09], [4.048, 6.788, 23.8], [9.313, 0.457, 18.17], [0.562, 8.035, 25.385], [5.812, 9.181, 25.812], [2.31, 0.131, 24.298], [7.56, 9.508, 23.994], [9.265, 6.438, 17.295], [7.917, 6.212, 19.922], [4.058, 9.512, 24.0], [1.574, 5.431, 17.434], [0.56, 2.788, 25.405], [4.054, 1.146, 21.461], [9.311, 6.738, 25.752], [0.531, 1.164, 21.576], [9.31, 5.369, 24.284], [2.309, 5.375, 24.289], [1.933, 3.951, 20.522], [4.303, 1.152, 17.752], [5.813, 3.935, 25.823], [0.167, 3.078, 21.077], [2.244, 0.381, 22.23], [5.808, 6.741, 25.751], [0.561, 1.54, 23.818], [7.56, 2.786, 25.401], [1.817, 8.024, 20.8], [9.19, 0.489, 22.053], [9.308, 9.178, 25.81], [3.511, 5.916, 17.154], [7.41, 1.348, 21.398], [9.311, 0.125, 24.293], [2.099, 5.277, 22.112], [7.558, 6.782, 23.796], [0.698, 6.676, 21.738], [1.058, 0.113, 13.739], [0.478, 1.465, 17.474], [0.493, 5.465, 20.026], [4.716, 1.891, 14.351], [0.539, 8.634, 19.449], [0.485, 9.496, 16.012], [7.131, 8.418, 16.171], [5.975, 9.413, 11.795], [4.811, 9.651, 10.226], [7.781, 2.911, 16.568], [6.664, 0.914, 11.905], [0.144, 0.168, 19.775], [2.191, 3.917, 18.545], [0.628, 0.815, 15.442], [1.865, 6.343, 13.522], [4.528, 3.558, 13.629], [4.204, 6.211, 20.16], [10.476, 2.436, 14.605], [9.058, 8.991, 18.404], [2.326, 8.329, 13.75], [0.897, 4.706, 13.698], [2.067, 8.396, 16.39], [2.44, 1.075, 15.982], [6.041, 2.253, 18.267], [8.596, 4.781, 16.887], [1.62, 6.552, 15.474], [6.192, 5.501, 22.071], [7.81, 1.817, 14.033], [6.138, 4.114, 19.257], [5.787, 9.369, 14.024], [5.2, 4.754, 20.695], [4.964, 5.228, 16.187], [7.84, 3.214, 21.315], [6.105, 4.317, 14.598], [5.072, 3.568, 16.994], [7.431, 5.35, 13.255], [4.551, 0.435, 15.776], [8.896, 4.68, 14.694], [6.469, 0.879, 16.362]]}, "structure_after_r2SCAN": {"cell_angstrom": [10.5, 10.5, 31.0], "elements": "O O Si Si Si Si O Si O O O Si O O O O O O O O Si Si Si Si O O O O O O O Si O O O O O O Si O Si O O O Si Si Si Si O O Si Si Si O O O Si O O O O O O Si Si Si O O O O O O Hf O O O Hf O Hf O O Hf Hf O Hf O O O O Hf O Hf Hf O O O O O O O O O O O O O O O O Hf O O Hf Hf O Hf O O O O Hf Hf Hf O Hf Hf Hf Hf O O O O O O Hf O O O O Hf Hf O O Hf O O O O Zr O O Zr O O O O O Nb Nb Nb O O O O O Zr O Zr Nb O O O O O Nb Nb O O O Zr Zr O O", "tags": "010000111110011101010010010000100010011011011011111011111011000100110000112111222221222122211122112221212111111212222112121212211211222112112121111111111111111111111111111111111111111", "positions_angstrom": [[1.488, 1.186, 6.976], [3.631, 1.428, 9.981], [5.208, 3.607, 6.32], [2.001, 6.512, 8.541], [0.108, 1.765, 7.671], [2.524, 10.424, 6.75], [8.13, 3.361, 11.865], [7.983, 1.755, 12.29], [3.499, 2.834, 12.192], [7.63, 7.222, 13.731], [10.005, 10.232, 9.827], [10.142, 4.735, 7.97], [2.964, 9.984, 8.269], [7.799, 9.027, 10.958], [3.355, 0.125, 12.369], [9.253, 0.586, 15.904], [0.076, 7.246, 5.177], [4.138, 9.015, 16.019], [6.92, 10.474, 6.189], [2.324, 9.713, 18.024], [5.449, 0.636, 6.523], [6.545, 5.991, 6.462], [10.637, 3.949, 14.57], [3.738, 6.014, 6.185], [5.057, 3.62, 7.937], [6.743, 3.872, 9.849], [7.717, 6.801, 5.706], [5.443, 2.107, 5.843], [2.614, 6.814, 5.352], [1.752, 9.341, 5.818], [4.629, 5.432, 10.013], [5.653, 4.68, 9.0], [9.348, 0.839, 7.161], [1.266, 7.563, 7.545], [2.019, 7.122, 10.016], [9.539, 5.99, 7.15], [3.376, 6.123, 7.77], [5.416, 7.455, 11.734], [8.134, 4.366, 10.494], [9.103, 8.836, 6.292], [2.09, 9.628, 12.726], [0.149, 2.007, 9.263], [10.342, 3.314, 7.19], [9.394, 1.242, 11.718], [6.601, 8.002, 14.744], [9.23, 7.217, 6.106], [2.99, 1.492, 11.457], [7.975, 1.504, 15.489], [5.643, 4.871, 12.306], [9.215, 4.413, 9.306], [10.503, 1.071, 10.57], [4.172, 0.146, 9.148], [4.776, 6.028, 11.514], [8.115, 5.731, 11.344], [9.897, 7.81, 9.942], [0.578, 6.929, 12.233], [0.758, 7.761, 10.829], [7.96, 9.428, 8.386], [1.39, 1.392, 11.326], [1.377, 9.168, 11.353], [6.523, 4.466, 5.894], [3.907, 4.44, 5.757], [3.986, 0.092, 6.003], [8.848, 9.102, 9.754], [1.427, 7.761, 5.928], [8.323, 10.082, 6.959], [5.501, 6.833, 15.087], [3.335, 5.945, 12.307], [5.176, 6.732, 5.995], [1.083, 5.178, 8.581], [6.45, 5.825, 8.113], [5.37, 0.556, 8.142], [8.292, 7.049, 21.444], [6.284, 0.309, 21.973], [8.029, 4.116, 23.732], [1.563, 7.317, 17.853], [2.6, 1.19, 18.008], [7.176, 5.609, 16.85], [8.03, 7.897, 25.111], [1.034, 6.651, 23.53], [4.53, 4.122, 23.742], [6.28, 5.233, 24.016], [4.528, 7.9, 25.117], [4.332, 3.301, 20.994], [6.28, -0.011, 24.024], [1.03, 4.121, 23.742], [9.779, 1.352, 25.504], [5.992, 1.664, 19.938], [2.778, 1.356, 25.512], [4.529, 2.652, 25.135], [6.28, 1.354, 25.502], [7.958, 7.477, 17.746], [9.492, 4.336, 20.179], [0.506, 4.267, 16.124], [2.78, 9.049, 25.548], [2.779, 3.801, 25.555], [3.726, 4.459, 14.774], [6.218, 7.921, 18.551], [9.776, 3.797, 25.553], [1.032, 9.375, 23.732], [4.522, 1.403, 23.549], [6.681, 8.111, 21.227], [2.778, 6.606, 25.495], [2.698, 1.701, 19.97], [8.028, 1.399, 23.546], [9.819, 5.486, 21.872], [4.468, 9.833, 20.128], [8.233, 1.086, 18.992], [9.51, 3.848, 18.253], [5.092, 7.999, 20.11], [10.143, 7.915, 20.894], [4.518, 6.651, 23.531], [9.664, 0.305, 17.963], [1.031, 7.899, 25.116], [6.282, 9.044, 25.543], [2.78, -0.006, 24.029], [8.03, 9.371, 23.725], [9.636, 6.303, 17.105], [8.386, 6.104, 19.683], [4.528, 9.376, 23.732], [1.702, 5.337, 17.408], [1.029, 2.652, 25.136], [4.502, 0.957, 21.22], [9.781, 6.602, 25.484], [0.978, 1.096, 21.356], [9.78, 5.232, 24.016], [2.779, 5.239, 24.02], [2.426, 3.815, 20.249], [4.568, 1.125, 17.5], [6.283, 3.798, 25.554], [0.633, 3.015, 20.837], [2.672, 0.227, 21.961], [6.278, 6.604, 25.482], [1.031, 1.404, 23.549], [8.029, 2.65, 25.132], [2.33, 7.882, 20.549], [9.648, 0.375, 21.817], [9.778, 9.042, 25.542], [3.667, 5.836, 17.055], [7.869, 1.203, 21.153], [9.781, -0.012, 24.025], [2.528, 5.136, 21.841], [8.028, 6.645, 23.528], [1.172, 6.545, 21.464], [1.036, 0.001, 13.565], [0.734, 1.456, 17.233], [1.015, 5.359, 19.633], [4.961, 1.808, 14.214], [0.979, 8.632, 19.292], [0.663, 9.468, 15.947], [7.444, 8.375, 16.075], [6.049, 9.428, 11.745], [4.819, 9.643, 10.219], [7.996, 2.819, 16.444], [6.696, 0.94, 11.819], [0.492, 0.153, 19.564], [2.476, 3.653, 18.233], [0.819, 0.754, 15.273], [1.925, 6.373, 13.446], [4.712, 3.49, 13.568], [4.633, 5.912, 19.927], [10.665, 2.37, 14.399], [9.43, 8.855, 18.294], [2.486, 8.354, 13.661], [1.076, 4.663, 13.495], [2.303, 8.391, 16.246], [2.679, 0.918, 15.684], [6.364, 2.133, 18.037], [8.865, 4.679, 16.722], [1.786, 6.522, 15.349], [6.668, 5.351, 21.815], [7.955, 1.761, 13.92], [6.701, 3.974, 19.024], [5.987, 9.343, 13.994], [5.708, 4.519, 20.468], [5.148, 5.188, 16.117], [8.282, 3.082, 21.071], [6.305, 4.216, 14.524], [5.324, 3.584, 16.987], [7.557, 5.354, 13.226], [4.81, 0.274, 15.572], [9.113, 4.609, 14.575], [6.71, 0.77, 16.215]]}, "run_times": ["melt and quench of 2 cells with the learned potential PET-MAD, 64 runs (183 atoms): 2,606 to 5,944 s each on 4 vCPUs (AMD EPYC, Intel Xeon).", "r²SCAN relaxation, 127 runs (183 atoms): 111 to 763 s each on 16 vCPUs (AMD EPYC, Intel Xeon).", "HSE06 single point, 4 runs (183 atoms): 611 to 882 s each on 16 vCPUs (AMD EPYC, Intel Xeon)."]}